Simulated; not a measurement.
{"formula": "MgZrN2", "space_group": "R-3m", "property": "band gap", "method": {"name": "HSE06, without phonons or spin–orbit coupling, but for the values that name the coupling", "program": "dft", "known_error": "In our tests on 150 semiconductors to which it gave 1 to 4 eV, HSE06 missed the measured gap by 0.3 eV on average, and was up to about 1 eV too narrow in ionic ones."}, "notes": ["Coordinates of k are in the reciprocal axes of the conventional cell."], "caution": "The crystal's structure or ground state is in some doubt; see the notes after the results.", "structure": {"cell": {"a": 3.214, "c": 15.383}, "sites": [["Mg", "3a", 0, 0, 0], ["Zr", "3b", 0, 0, 0.5], ["N", "6c", 0, 0, 0.2461]], "relaxed_in": "r²SCAN", "starting_structure": "a calculated one from the Alexandria database"}, "values": {"band_gap_eV": 2.04, "gap_type": "indirect", "valence_top_at": "Γ", "conduction_bottom_at": "zone-boundary point k = (0, 0.5, 1)", "least_direct_gap_eV": 3.18, "least_direct_gap_at": "zone-boundary point k = (0, 0.5, 1)", "band_gap_with_spin_orbit_eV": 2.03}, "ground_state": {"method": "r²SCAN", "program": "dft", "energy_above_hull_meV_per_atom": 11, "band_gap_eV": 1.45, "magnetic_order": "none"}, "notes_on_the_results": {"notes": ["The gap with spin–orbit coupling is HSE06's, less the 0.01 eV that the coupling takes from the gap in r²SCAN on this structure.", "The remaining notes are on the crystal's structure and ground state.", "The crystal lies 11 meV per atom above another structure of this formula, one from the Materials Project in space group I4_1/amd."]}, "run_times": {"this_property": ["HSE06 single point with band energies (4 atoms, 432 k-points, bands at 2 k-points): 8 s on 16 vCPUs (AMD EPYC).", "r²SCAN+SOC single point with band energies (4 atoms, 196 k-points, with a search for the band edges over many further k-points): 7 s on 4 vCPUs (AMD EPYC).", "Together these used 2.6 vCPU-minutes.", "Of these, the runs added for a study of the band edges with spin–orbit coupling (methods run: r²SCAN+SOC) used 28 vCPU-seconds.", "A calculation may also rest on runs that weren't added for it."]}}